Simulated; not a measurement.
{"property": "binding energies and charge levels of a defect pair", "host": "monoclinic ZrO₂", "formula": "ZrO2", "space_group": "P2_1/c", "defect": "Ca on a site of Zr next to Ge on a site of Zr", "symbol": "Ca_Zr–Ge_Zr", "method": "The defects' values and the gaps are calculated by DFT, and not measured. The main ones are the hybrid HSE06's, with PBE0's and r²SCAN's beside them where those were obtained. The program is the DFT code, a plane-wave PAW code, at 420 eV, with one mean-value k-point in each supercell. In every functional the cell is held at r²SCAN's lattice, and the host's sites and the distances between them are r²SCAN's. At each charge r²SCAN relaxed many starts in the small cell (sites, bonds made or broken, spins and random moves), and the best of those in the main cell. HSE06 then relaxed the best few at the charges that might be stable, with further starts where a carrier might settle on one atom. PBE0, whose gap is wider, relaxed HSE06's lowest states again. Charged cells have Kumagai and Oba's correction (Phys. Rev. B 89, 195205), by our own code, with the static permittivity. Band edges are the perfect crystal's in the same functional, a hybrid's from a coarse mesh plus r²SCAN's change to a fine one, and they aren't shifted to the measured gap. As a check of the size, r²SCAN's lowest structures were relaxed again in the large cell. There is no spin–orbit coupling, dispersion term or vibrational energy. Each run's spin is collinear and fixed. Open shells with no net spin were tried only on dangling bonds in a covalent crystal, or where some moments had turned over by themselves. Holes on separate anions were mostly tried only with parallel spins, so their net spin is undecided.", "known_error": "Against 60 measured levels of pairs, most of them in Si and none a deep one in an oxide, this method's HSE06 missed by 0.09 eV on average and by at most 0.42, so close levels or spins may be in the wrong order, and 14 of the 60 came out metastable or at or beyond a band's edge. Against 18 measured binding energies HSE06 missed by 0.21 eV on average and by at most 0.74, nearly always binding too strongly. Other functionals' values weren't checked against measurements. Levels in wide-gap oxides and nitrides are probably less sure, since they move with the share of exact exchange. The large cell moved about 95% of r²SCAN's levels and bindings by 0.09 eV or less, though it tends to move a layered host's further. Searching 61 defects again, with three times the random moves, found a lower state in HSE06 for 5 of them, by 0.2 to 0.5 eV, and at 7 of 183 stable charges.", "definitions": "The two parts are nearest neighbours of their kinds of site, and an interstitial lies beside its partner or on an atom beside it. A binding energy is the separate parts' energy less the pair's, so it's positive where they attract. At a fixed charge the parts share it in the cheapest way that their counted states allow, which may leave a hole (h⁺) or an electron (e⁻) to the crystal. At a given Fermi level each has its own stable charge, and electrons come and go at that level. A neutral defect is the lowest of its neutral state and its charged ones with their carriers given to the crystal, at the band's edge or self-trapped. Each charge has the lowest sites, shape and spin that were found for it, so a level may join states on unlike sites. Levels are thermodynamic. Stable charges, structures and unlabelled values are HSE06's. A level at or just beyond an edge is of a localised state, and may lie inside the real gap, above all where HSE06's is too narrow. Another functional's values are for the same charges, from its own valence band, and may lie outside its own gap. They're left out where no such state was obtained in it, or its lowest isn't counted. A state isn't counted if a carrier has over 30% of its weight spread on the far half of the atoms, so shallow, hydrogen-like levels are missing, and such a donor or acceptor shows as charged across the gap. Nor is one in which the host breaks down at an extreme charge, by joining its anions with more holes than the parts bring or by further atoms leaving their sites, though most that have a milder charge's shape do count, as do most pairs with v_O at +2. Such states weren't searched in full. A state's energy is its cell's less the perfect cell's, with its electrons exchanged at the valence band's top and no reservoir for its atoms. Its nearest atoms are in Å from its middle. An atom's moment is the spin in its share of the cell, which can be a neighbour's dangling bond's. A small v is a vacancy.", "notes_with_values_in_HSE06_unless_they_name_another_method": ["Some of these results are doubtful; see the notes after them."], "band_gap_eV": {"HSE06": 5.21, "PBE0": 5.97, "r2SCAN": 4.16}, "binding_energies": {"at_fixed_charge": [{"reaction": "Ca_Zr(0) + Ge_Zr(0) → Ca_Zr–Ge_Zr(0)", "binding_eV": {"HSE06": 0.93, "PBE0": 0.93, "r2SCAN": 0.84, "r2SCAN_in_the_large_cell": 0.81}}, {"reaction": "Ca_Zr(-2) + Ge_Zr(0) → Ca_Zr–Ge_Zr(-2)", "binding_eV": {"HSE06": 0.43, "PBE0": 0.42, "r2SCAN": 0.41, "r2SCAN_in_the_large_cell": 0.37}}, {"reaction": "Ca_Zr(-2) + Ge_Zr(-2) → Ca_Zr–Ge_Zr(-4)", "binding_eV": {"HSE06": -0.45, "PBE0": -0.45, "r2SCAN": -0.43, "r2SCAN_in_the_large_cell": -0.49}}], "by_fermi_level_in_HSE06": [{"fermi_level": "the host's own trapped hole's", "reaction": "Ca_Zr(0) + Ge_Zr(+1) + e⁻ → Ca_Zr–Ge_Zr(0)", "doubt": "Undecided, since in HSE06 it would move by -0.8 eV with the rearranged states that aren't counted.", "binding_eV": {"HSE06": 0.52}}, {"fermi_level": "mid-gap", "reaction": "Ca_Zr(-2) + Ge_Zr(0) → Ca_Zr–Ge_Zr(-2)", "binding_eV": {"HSE06": 0.43}}, {"fermi_level": "the conduction band's bottom", "reaction": "Ca_Zr(-2) + Ge_Zr(-2) → Ca_Zr–Ge_Zr(-4)", "binding_eV": {"HSE06": -0.45}}], "between_neutral_defects_in_HSE06": {"binding_eV": {"HSE06": 0.93}, "with_their_carriers_in_the_crystal": []}, "further_apart_in_r2SCAN": {"charge": -2, "about": "Some pairings beyond nearest neighbours, on the nearest pair's kinds of site, each relaxed once at its spin, with no search. A negative energy means that it's bound more strongly.", "pairings": [{"sites_apart_Å": 4.56, "energy_above_the_nearest_pair_eV": {"r2SCAN": 0.42}}]}}, "stable_charges_in_HSE06": [0, -2, -4], "charge_transition_levels": [{"transition": "(0/-2)", "above_valence_band_eV": {"HSE06": 1.51, "PBE0": 1.89, "r2SCAN": 0.7, "r2SCAN_in_the_large_cell": 0.72}, "below_conduction_band_in_HSE06_eV": 3.7}, {"transition": "(-2/-4)", "above_valence_band_eV": {"HSE06": 4.14, "PBE0": 4.53, "r2SCAN": 3.46, "r2SCAN_in_the_large_cell": 3.48}, "below_conduction_band_in_HSE06_eV": 1.06}], "levels_of_metastable_charges_between": [{"transition": "(0/-1)", "above_valence_band_eV": {"HSE06": 1.72, "r2SCAN": 0.72}, "below_conduction_band_in_HSE06_eV": 3.49}, {"transition": "(-1/-2)", "above_valence_band_eV": {"HSE06": 1.3, "r2SCAN": 0.68}, "below_conduction_band_in_HSE06_eV": 3.91}, {"transition": "(-2/-3)", "above_valence_band_eV": {"HSE06": 4.39, "r2SCAN": 3.67}, "below_conduction_band_in_HSE06_eV": 0.82}, {"transition": "(-3/-4)", "above_valence_band_eV": {"HSE06": 3.9, "r2SCAN": 3.26}, "below_conduction_band_in_HSE06_eV": 1.31}], "parts_alone": {"Ca_Zr": {"stable_charges_in_HSE06": [0, -2], "charge_transition_levels": [{"transition": "(0/-2)", "above_valence_band_eV": {"HSE06": 1.26, "PBE0": 1.64, "r2SCAN": 0.49, "r2SCAN_in_the_large_cell": 0.5}, "below_conduction_band_in_HSE06_eV": 3.95}], "levels_of_metastable_charges_between": [{"transition": "(0/-1)", "above_valence_band_eV": {"HSE06": 1.67, "PBE0": 2.05, "r2SCAN": 0.75, "r2SCAN_in_the_large_cell": 0.77}, "below_conduction_band_in_HSE06_eV": 3.54}, {"transition": "(-1/-2)", "above_valence_band_eV": {"HSE06": 0.85, "PBE0": 1.23, "r2SCAN": 0.23, "r2SCAN_in_the_large_cell": 0.24}, "below_conduction_band_in_HSE06_eV": 4.36}]}, "Ge_Zr": {"stable_charges_in_HSE06": [1, 0, -2], "charge_transition_levels": [{"transition": "(+1/0)", "above_valence_band_eV": {"HSE06": 0.58, "PBE0": 0.96, "r2SCAN": 0.04, "r2SCAN_in_the_large_cell": 0.03}, "below_conduction_band_in_HSE06_eV": 4.63}, {"transition": "(0/-2)", "above_valence_band_eV": {"HSE06": 3.71, "PBE0": 4.09, "r2SCAN": 3.04, "r2SCAN_in_the_large_cell": 3.05}, "below_conduction_band_in_HSE06_eV": 1.5}], "levels_of_metastable_charges_between": [{"transition": "(0/-1)", "above_valence_band_eV": {"HSE06": 3.96, "PBE0": 4.35, "r2SCAN": 3.24, "r2SCAN_in_the_large_cell": 3.25}, "below_conduction_band_in_HSE06_eV": 1.25}, {"transition": "(-1/-2)", "above_valence_band_eV": {"HSE06": 3.46, "PBE0": 3.84, "r2SCAN": 2.84, "r2SCAN_in_the_large_cell": 2.84}, "below_conduction_band_in_HSE06_eV": 1.75}]}}, "states": [{"method": "HSE06", "charge": 0, "stable_for_fermi_levels_eV": [0.0, 1.51], "net_spin_μB": 0, "structure": "One O lies between the sites, with 1 O at 1.45 Å, 1 Ge at 1.94 Å and 1 Zr at 2.23 Å. One Ca lies on a 7-fold site of Zr, with 6 O at 2.20 to 2.37 Å. One Ge lies 0.45 Å from a 7-fold site of Zr, with 6 O at 1.84 to 2.07 Å. A 3-fold site of O is empty, 1.09 Å from the O, 2.05 Å from the Ca and 2.44 Å from the Ge.", "energy_eV": {"HSE06": 2271.284}, "of_which_Kumagai_Oba_correction_eV": 0, "nearest_atoms": ["O -0.87 0.09 -0.51", "Ca 1.86 -1.33 0.03", "Ge -1.12 1.54 0.75", "O -2.10 0.01 -1.27", "O 0.55 2.31 0.72", "O -2.10 2.79 1.71", "O -0.31 0.56 2.17", "O -1.82 2.51 -0.78", "O -2.62 0.25 1.35", "O 0.58 -2.94 0.82", "Zr -0.58 -1.07 -2.39", "O 2.59 0.21 1.51", "O 1.03 -2.08 -1.95", "O 3.51 -2.57 -1.07", "O 3.03 0.26 -1.25", "O 3.05 -2.50 1.73", "O -1.73 -2.54 -0.99", "O 0.59 0.51 -2.93", "Zr -3.30 -1.41 0.05"], "next_state_found": {"method": "HSE06", "higher_by_eV": {"HSE06": 0.08}, "net_spin_μB": 0, "structure": "One Ca lies on a 7-fold site of Zr, with 7 O at 2.22 to 2.38 Å. One O lies between the sites, with 1 O at 1.44 Å, 2 Zr at 2.28 to 2.39 Å and 1 Ca at 2.30 Å. One Ge lies on a 7-fold site of Zr, with 5 O at 1.80 to 2.25 Å. A 3-fold site of O is empty, 2.11 Å from the Ca, 1.49 Å from the O and 2.35 Å from the Ge."}}, {"method": "HSE06", "charge": -1, "stable_for_fermi_levels_eV": null, "net_spin_μB": 1, "structure": "One Ca lies on a 7-fold site of Zr, with 7 O at 2.20 to 2.62 Å. One Ge lies 0.33 Å from a 7-fold site of Zr, with 6 O at 1.86 to 2.03 Å. Those two atoms are 3.98 Å apart. Its largest moments, in μB, are 0.52 on O and 0.46 on O.", "energy_eV": {"HSE06": 2273.006}, "of_which_Kumagai_Oba_correction_eV": 0.221}, {"method": "HSE06", "charge": -2, "stable_for_fermi_levels_eV": [1.51, 4.14], "net_spin_μB": 0, "structure": "One Ca lies on a 7-fold site of Zr, with 7 O at 2.22 to 2.49 Å. One Ge lies on a 7-fold site of Zr, with 6 O at 1.81 to 2.14 Å. Those two atoms are 3.79 Å apart.", "energy_eV": {"HSE06": 2274.302}, "of_which_Kumagai_Oba_correction_eV": 0.597, "nearest_atoms": ["Ca 1.36 -1.29 -0.28", "Ge -1.36 1.29 0.28", "O -0.60 -0.05 -0.66", "O 0.20 2.32 0.46", "O -2.14 2.37 -1.11", "O -0.69 0.57 1.97", "O -2.90 0.20 0.95", "O -2.49 2.74 1.37", "O 0.22 -3.04 0.49", "O 2.22 0.18 1.21", "O 0.59 -2.12 -2.27", "O 2.67 0.24 -1.57", "O 3.11 -2.58 -1.37", "O 2.67 -2.54 1.42", "O -2.87 -0.12 -1.82"], "next_state_found": {"method": "HSE06", "higher_by_eV": {"HSE06": 0.21}, "net_spin_μB": 0, "structure": "One Ca lies on a 7-fold site of Zr, with 7 O at 2.20 to 2.63 Å. One Ge lies on a 7-fold site of Zr, with 6 O at 1.85 to 2.32 Å. Those two atoms are 4.05 Å apart."}}, {"method": "HSE06", "charge": -3, "stable_for_fermi_levels_eV": null, "net_spin_μB": 1, "structure": "One Ge lies 0.43 Å from a 7-fold site of Zr, with 3 O at 1.79 to 1.84 Å. One Ca lies on a 7-fold site of Zr, with 7 O at 2.22 to 2.40 Å. Those two atoms are 3.05 Å apart. Its largest moments, in μB, are 0.50 on Ge.", "energy_eV": {"HSE06": 2278.694}, "of_which_Kumagai_Oba_correction_eV": 1.096}, {"method": "HSE06", "charge": -4, "stable_for_fermi_levels_eV": [4.14, 5.21], "net_spin_μB": 0, "structure": "One Ca lies on a 7-fold site of Zr, with 7 O at 2.19 to 2.48 Å. One Ge lies 0.37 Å from a 7-fold site of Zr, with 3 O at 1.85 to 2.04 Å. Those two atoms are 3.78 Å apart.", "energy_eV": {"HSE06": 2282.591}, "of_which_Kumagai_Oba_correction_eV": 1.743, "nearest_atoms": ["Ca 1.28 1.36 -0.26", "Ge -1.28 -1.36 0.26", "O 0.31 -0.46 0.49", "O -0.42 -2.93 -0.57", "O -0.85 -2.06 2.13", "O -0.61 2.45 -0.62", "O 2.04 2.90 1.26", "O 0.48 0.62 -2.32", "O 2.97 0.11 -1.34", "O 2.49 2.97 -1.51", "O 2.56 0.19 1.51", "O -2.44 0.34 -1.45", "O -3.42 -2.59 1.33", "O -2.90 0.42 1.47", "O -2.90 -2.51 -1.66"], "next_state_found": {"method": "HSE06", "higher_by_eV": {"HSE06": 0.07}, "net_spin_μB": 0, "structure": "One Ge lies 0.35 Å from a 7-fold site of Zr, with 3 O at 1.91 to 1.97 Å. One Ca lies on a 7-fold site of Zr, with 7 O at 2.23 to 2.40 Å. Those two atoms are 3.09 Å apart."}}], "search": {"charges_tried": [-6, -5, -4, -3, -2, -1, 0, 1], "r2SCAN_relaxations_in_the_small_cell": 483, "r2SCAN_relaxations_in_the_main_cell": 48, "HSE06_relaxations": 33}, "host_crystal": {"lattice": "relaxed in r²SCAN", "primitive_cell_Å": ["5.1540 0.0000 -0.0098", "0.0000 5.2256 0.0000", "-0.8618 0.0000 5.2606"], "atoms_Å": ["Zr 0.9036 0.2201 1.5249", "Zr 3.3885 5.0055 3.7259", "Zr 3.8195 2.8328 1.0956", "Zr 0.4727 2.3927 4.1552", "O -0.1904 3.8812 2.7459", "O 4.4826 1.3444 2.5049", "O 4.0516 1.2684 5.1352", "O 0.2405 3.9572 0.1156", "O 1.6574 0.8734 3.4432", "O 2.6348 4.3522 1.8076", "O 2.2039 3.4861 4.4379", "O 2.0883 1.7394 0.8129"], "static_permittivity_in_r2SCAN_xx_yy_zz": [22.5, 21.0, 16.8], "supercells": {"small": {"atoms": 72, "nearest_image_Å": 9.6}, "main": {"atoms": 144, "nearest_image_Å": 12.5, "matrix": [[-1, -2, -1], [1, -2, 1], [-2, 1, 1]], "k_point": [0.23, -0.23, 0.208]}, "large": {"atoms": 288, "nearest_image_Å": 16}}}, "notes_on_the_results": {"notes_with_values_in_HSE06_unless_they_name_another_method": ["Ca_Zr–Ge_Zr(0) has more of the host's atoms off their sites than at -2, so its further carriers may be held by the rearranged host as much as by the defect.", "Ca_Zr–Ge_Zr(+1) has a state in which atoms of the host have joined or left their sites to take the further holes, which isn't counted. It would lie under the less positive charges for a Fermi level below 0.69 eV.", "Ca_Zr(0) has more of the host's atoms off their sites than at -2, so its further carriers may be held by the rearranged host as much as by the defect.", "Ca_Zr(+1) has a state in which atoms of the host have joined or left their sites to take the further holes, which isn't counted. It would lie under the less positive charges for a Fermi level below 0.85 eV.", "Ca_Zr(+2) has a state in which atoms of the host have joined or left their sites to take the further holes, which isn't counted. It would lie under the less positive charges for a Fermi level below 0.83 eV.", "In HSE06 the host traps a hole by itself, 0.17 eV from the band's edge, so a further one that a defect holds no more than 0.05 eV deeper isn't counted."]}, "run_times": ["search of many r²SCAN relaxations, four at a time, in the small cell, 11 runs (72 atoms): 794 to 1,703 s each on 16 vCPUs (AMD EPYC).", "r²SCAN relaxation, in the main cell, 50 runs: 39 to 343 s each on 8 vCPUs (AMD EPYC, Intel Xeon).", "HSE06 band edges, in the primitive cell (12 atoms): 15 s on 32 vCPUs (AMD EPYC).", "r²SCAN band edges, in the primitive cell, 2 runs (12 atoms): 4 to 33 s each on 32 vCPUs (AMD EPYC).", "HSE06 relaxation, in the main cell, 34 runs: 6 to 28 s each on one H100.", "r²SCAN relaxation, in the large cell, 4 runs: 4 to 8 s each on one H100.", "PBE0 relaxation, in the main cell, 4 runs: 5 to 7 s each on one H100.", "PBE0 band edges, in the primitive cell (12 atoms): 13 s on 32 vCPUs (AMD EPYC)."]}